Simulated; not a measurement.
{"formula": "BiMgF5", "space_group": "C2/c", "property": "infrared spectrum", "method": {"name": "r²SCAN, from the harmonic vibrations at Γ and the Born charges", "program": "dft", "known_error": "In our tests of r²SCAN on 200 measured infrared and Raman lines of 41 crystals, half of the frequencies were within 1.6% and nine in ten within 7%, soft ones worst, but no intensity was compared with a measurement."}, "notes": ["By symmetry, the optical modes are 8Ag + 10Bg, seen in Raman spectra alone; and 10Au + 11Bu, seen in infrared spectra alone.", "Only a few kinds of bond are examined in naming a mode's motion, so it may also stretch others.", "The lines are at their harmonic, transverse frequencies. Stability away from Γ wasn't calculated. Intensities are areas, averaged over directions and for a mole of the formula as it's written. A relative one has the largest as 100, and is null where symmetry forbids the line. Brackets give the direction of the field that is absorbed. Only the main shares of the kinetic energy are given.", "The values leave out spin–orbit coupling.", "The remaining notes are on the crystal's structure and ground state.", "Without spin–orbit coupling, the gap in r²SCAN of a compound of Pb, Bi or Po can be far wider than the real one, as it is in PbTe and Bi₂Te₃.", "With spin–orbit coupling a gap in r²SCAN is usually too narrow, so it needn't be nearer the real one than the gap without."], "caution": "Some of these results are doubtful; see the notes after them.", "values": {"infrared_active_lines": 21, "strongest_line_cm-1": 458, "its_intensity_km_per_mol": 757, "total_intensity_km_per_mol": 2476, "highest_polar_longitudinal_frequency_cm-1": 616, "lines": [{"frequency_cm-1": 24, "symmetry": "Bg", "relative_intensity": null, "raman_active": true, "kinetic_energy": "F 97%"}, {"frequency_cm-1": 41, "symmetry": "Bg", "relative_intensity": null, "raman_active": true, "kinetic_energy": "F 98%"}, {"frequency_cm-1": 56, "symmetry": "Ag", "relative_intensity": null, "raman_active": true, "kinetic_energy": "F 83%, Bi 17%"}, {"frequency_cm-1": 84, "symmetry": "Bu (⊥ b)", "relative_intensity": 6, "raman_active": false, "kinetic_energy": "F 74%, Bi 21%"}, {"frequency_cm-1": 97, "symmetry": "Ag", "relative_intensity": null, "raman_active": true, "kinetic_energy": "Bi 79%, F 21%"}, {"frequency_cm-1": 98, "symmetry": "Au (∥ b)", "relative_intensity": 2, "raman_active": false, "kinetic_energy": "F 94%"}, {"frequency_cm-1": 100, "symmetry": "Bu (⊥ b)", "relative_intensity": 10, "raman_active": false, "kinetic_energy": "F 91%"}, {"frequency_cm-1": 110, "symmetry": "Bg", "relative_intensity": null, "raman_active": true, "kinetic_energy": "Bi 92%"}, {"frequency_cm-1": 113, "symmetry": "Bu (⊥ b)", "relative_intensity": 27, "raman_active": false, "kinetic_energy": "F 79%"}, {"frequency_cm-1": 127, "symmetry": "Au (∥ b)", "relative_intensity": 9, "raman_active": false, "kinetic_energy": "F 91%"}, {"frequency_cm-1": 140, "symmetry": "Ag", "relative_intensity": null, "raman_active": true, "kinetic_energy": "F 98%"}, {"frequency_cm-1": 154, "symmetry": "Bg", "relative_intensity": null, "raman_active": true, "kinetic_energy": "Bi 92%"}, {"frequency_cm-1": 174, "symmetry": "Bu (⊥ b)", "relative_intensity": 5, "raman_active": false, "kinetic_energy": "F 91%"}, {"frequency_cm-1": 186, "symmetry": "Bu (⊥ b)", "relative_intensity": 14, "raman_active": false, "kinetic_energy": "F 81%, Bi 18%"}, {"frequency_cm-1": 187, "symmetry": "Au (∥ b)", "relative_intensity": 0, "raman_active": false, "kinetic_energy": "F 97%"}, {"frequency_cm-1": 196, "symmetry": "Ag", "relative_intensity": null, "raman_active": true, "kinetic_energy": "F 100%"}, {"frequency_cm-1": 219, "symmetry": "Bg", "relative_intensity": null, "raman_active": true, "kinetic_energy": "F 98%"}, {"frequency_cm-1": 219, "symmetry": "Bu (⊥ b)", "relative_intensity": 29, "raman_active": false, "kinetic_energy": "F 55%, Mg 45%"}, {"frequency_cm-1": 226, "symmetry": "Ag", "relative_intensity": null, "raman_active": true, "kinetic_energy": "F 100%"}, {"frequency_cm-1": 227, "symmetry": "Au (∥ b)", "relative_intensity": 28, "raman_active": false, "kinetic_energy": "F 73%, Bi 17%"}, {"frequency_cm-1": 232, "symmetry": "Bg", "relative_intensity": null, "raman_active": true, "kinetic_energy": "F 99%"}, {"frequency_cm-1": 240, "symmetry": "Bg", "relative_intensity": null, "raman_active": true, "kinetic_energy": "F 99%"}, {"frequency_cm-1": 256, "symmetry": "Ag", "relative_intensity": null, "raman_active": true, "kinetic_energy": "F 98%"}, {"frequency_cm-1": 275, "symmetry": "Au (∥ b)", "relative_intensity": 5, "raman_active": false, "kinetic_energy": "F 86%"}, {"frequency_cm-1": 296, "symmetry": "Bu (⊥ b)", "relative_intensity": 10, "raman_active": false, "kinetic_energy": "Mg 55%, F 45%"}, {"frequency_cm-1": 319, "symmetry": "Au (∥ b)", "relative_intensity": 10, "raman_active": false, "kinetic_energy": "Mg 68%, F 31%"}, {"frequency_cm-1": 334, "symmetry": "Bu (⊥ b)", "relative_intensity": 1, "raman_active": false, "kinetic_energy": "F 46%, Mg 44%"}, {"frequency_cm-1": 335, "symmetry": "Au (∥ b)", "relative_intensity": 13, "raman_active": false, "kinetic_energy": "Mg 71%, F 27%"}, {"frequency_cm-1": 338, "symmetry": "Bg", "relative_intensity": null, "raman_active": true, "kinetic_energy": "F 100%", "motion": "stretches Mg–F"}, {"frequency_cm-1": 363, "symmetry": "Bg", "relative_intensity": null, "raman_active": true, "kinetic_energy": "F 97%", "motion": "stretches Mg–F"}, {"frequency_cm-1": 368, "symmetry": "Bu (⊥ b)", "relative_intensity": 12, "raman_active": false, "kinetic_energy": "F 57%, Mg 42%", "motion": "stretches Mg–F"}, {"frequency_cm-1": 372, "symmetry": "Ag", "relative_intensity": null, "raman_active": true, "kinetic_energy": "F 100%", "motion": "stretches Mg–F"}, {"frequency_cm-1": 389, "symmetry": "Au (∥ b)", "relative_intensity": 30, "raman_active": false, "kinetic_energy": "Mg 61%, F 39%", "motion": "stretches Mg–F"}, {"frequency_cm-1": 433, "symmetry": "Au (∥ b)", "relative_intensity": 0, "raman_active": false, "kinetic_energy": "F 57%, Mg 42%", "motion": "stretches Mg–F"}, {"frequency_cm-1": 458, "symmetry": "Bu (⊥ b)", "relative_intensity": 100, "raman_active": false, "kinetic_energy": "F 54%, Mg 45%", "motion": "stretches Mg–F"}, {"frequency_cm-1": 470, "symmetry": "Bu (⊥ b)", "relative_intensity": 13, "raman_active": false, "kinetic_energy": "F 69%, Mg 31%", "motion": "stretches Mg–F"}, {"frequency_cm-1": 493, "symmetry": "Bg", "relative_intensity": null, "raman_active": true, "kinetic_energy": "F 98%", "motion": "stretches Mg–F"}, {"frequency_cm-1": 517, "symmetry": "Ag", "relative_intensity": null, "raman_active": true, "kinetic_energy": "F 100%", "motion": "stretches Mg–F"}, {"frequency_cm-1": 552, "symmetry": "Au (∥ b)", "relative_intensity": 1, "raman_active": false, "kinetic_energy": "F 76%, Mg 24%", "motion": "stretches Mg–F"}]}, "structure": {"cell": {"a": 9.099, "b": 6.634, "c": 7.668, "beta": 114.81}, "sites": [["Bi", "4e", 0, 0.4455, 0.25], ["Mg", "4a", 0, 0, 0], ["F", "4e", 0, 0.0831, 0.25], ["F", "8f", 0.002, 0.3018, 0.9577], ["F", "8f", 0.2353, 0.006, 0.6182]], "relaxed_in": "r²SCAN", "starting_structure": "a calculated one from the Alexandria database"}, "ground_state": {"method": "r²SCAN", "program": "dft", "energy_above_hull_meV_per_atom": 61, "magnetic_order": "none"}, "notes_on_the_results": {"notes": ["The Born charges, as means over directions and each element's atoms, are 4.03 for Bi, 2.29 for Mg and −1.26 for F. A line's dipole needn't follow from the mean Born charges, since their principal values run from −2.31 to −0.54 for F.", "The lowest vibration at Γ, at 24 cm⁻¹, is too near zero to tell whether the crystal would distort.", "The remaining notes are on the crystal's structure and ground state.", "Learned potentials relaxed some other structures of this formula and put them higher, and DFT didn't calculate them, so one may still be lower."]}, "run_times": {"this_property": ["r²SCAN DFPT Γ-point phonons, permittivity and Born charges with their ground state (14 atoms, 48 k-points, further k-points of its own for the field's response): 28 s on 16 vCPUs (AMD EPYC)."]}}